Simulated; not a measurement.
{"film": "amorphous In–Sn–Zn oxide (In:Sn:Zn = 1:1:1)", "defect": "a proton", "series": "Protons in whole cells of amorphous oxides, from film to film", "method": "Plane-wave PAW DFT in our DFT code, at the one k-point (¼, ¼, ¼) and at the film's own fixed lattice. r²SCAN found the structures, with the middle of a smooth cutoff at 330 eV in the searches and then at 540 eV. HSE06, DD-PBE0 and HISS are single points at those structures, at 510 eV. DD-PBE0 has 1/ε∞ = 0.256 of exact exchange, by the film's calculated ε∞, and HISS is a double range-separated hybrid. An even number of electrons was relaxed without spin, and then tested for a lower magnetic state in r²SCAN, but not in the hybrids. \"HSE06, relaxed\" has each structure converged again in HSE06. The search alone was at the k-point (½, ½, ½). A site is named by the metals about its O in the perfect film. The proton was relaxed from three starts on every O, and from more on the lower ones, with no anneal of the film. The hydride was relaxed in holes throughout the cell, and again about the lowest. A minimum or a hop wasn't kept if its atoms that move over 0.5 Å are 20 or more, and form a chain across the cell, and so join their own images. A glass can relax for good when it's disturbed. So at low or limiting minima the defect was undone and the film relaxed, and any gain of over 0.05 eV was added back there, and at each minimum that is nearer to that film than to the first. That test can miss a gain, so a low site may still owe some of its depth to one. It can also find a gain that a form hadn't taken, which puts that form too high. H⁻ was also searched at a few single sites of the same cell, at (¼, ¼, ¼) and with its hops. The lowest of those forms count too where, after tests for a chain and for a gain, they lie clearly under the others in r²SCAN or in a hybrid's single point. At −1, H was also searched throughout the cell as a hydroxyl beside two electrons that metals trap, mostly by drawing two metals together as the O between them made way, or by making room for a lone pair on any Sn, Sb or Ge. That search was at (¼, ¼, ¼), and passed over any form whose undoing left the glass itself lower. Each such form has its own correction for images. It had no hops, so how fast it arises is unknown. Hops between those minima were then tried in rounds, the likeliest to carry the flow first, by nudged elastic bands or from guessed saddles, and each saddle was converged and relaxed down both sides. It gets the lesser of their gains, and lies no lower than either. A converged elastic band also joins its own ends, at its top, and a low one that failed to was run longer, with twice the images. A band can step over a narrow saddle or a gain, or pass through a minimum or a hop that spans the cell, and so may join its ends too low. The search paired only minima whose O lie within 3.5 Å in the perfect film, and tried at most two hops between two O. But the film can shift two O together, so a last stage also allowed pairs whose O lie further apart, and any hop that was guessed to be low. It tried those that were likely to lower the way across, in up to six rounds. The long-range barrier is the top of the lowest way that was found from a site to its own periodic image, over the cell's lowest site, without the zero-point energy. The diffusivity D is that of one defect in equilibrium on the whole periodic network, as the mean of three axes. The search aims at the lowest way in any direction, so D is often that of one channel, which repeats from cell to cell. Rates are from harmonic transition-state theory with quantum modes and no thermal expansion, times Skodje and Truhlar's tunnelling factor for a parabolic barrier. A prefactor is one saddle's rate divided by exp(−barrier/kT), so it includes the zero-point energy, which the barrier leaves out. Every method's rate has r²SCAN's prefactor, in which any other mode within 15 cm⁻¹ of zero counts as 15. The modes are the whole cell's, at the search's settings. A site's share of the time includes its vibrations' free energy, and a rate from the lowest site counts only for that site's share. Only the sites and saddles that matter most were converged at 540 eV, and have their own hybrids and modes. The rest keep the search's energies, moved as those moved on average, though a hybrid can reorder them by a few tenths of an eV. A step's free energy is never taken as lower than that of either end. Where unconverged minima more than halved D in that way, the weightiest were converged too. A missed hop would make D too low, and a missed deeper site too high. A real film also has rarer and deeper sites than one cell, and other defects that trap, so fewer defects should move more slowly there. A formation energy has the Fermi level at the same method's conduction edge, with the atoms at rest, counts O from ½O₂ and H from ½H₂, and has Kumagai and Oba's correction for a charge's images, as the mean over the cell's converged structures at that charge. The level is the Fermi level at which the lowest forms that were found at the two charges tie, wherever they lie in the cell. It's counted from that edge, so one in the gap is negative. D at the edge is for the Fermi level at the conduction edge, if the proton freely becomes the cell's lowest hydride or, where that was searched, its lowest hydroxyl beside two trapped electrons, which are assumed not to move. It counts H's own three modes in each. A hydride can in fact hop, which may raise it by several decades where the (+1/−1) level is in the gap, while a lower form at −1 would lower it. A metal counts as bonded to O and to H within 2.65 and 2.45 Å for In, 2.6 and 2.35 Å for Sn and 2.5 and 2.25 Å for Zn. A bond to O is broken or made if it passes that by 0.15 Å on both sides.", "film's_making": "The film is modelled by 6 cubic and periodic cells of 150 atoms, with no surface and no hydrogen of their own. They're fully oxidised (In at +3, Sn at +4, Zn at +2), so no cation dopes them, and they have no carriers. A learned potential cooled each from a melt, at 30 K/ps from 1,900 to 700 K, at no pressure. Its cations began mixed at random, and cells so small can't show whether they would separate. 1 more of this film's cells was dropped for beginning to crystallise. r²SCAN relaxed the cells to zero pressure, though a cube keeps a shear stress, mostly of 1 to 2 GPa, and aged them: it put a vacancy (neutral, and +2) or a proton at each O, or a hydride beside each metal atom, relaxed, undid that and relaxed again, and kept forms that were over 0.04 eV lower with no O–O or metal–metal bond. A wider search can still find lower ones. A sputtered or ALD film isn't made so, and its structure may differ.", "known_errors": "The following tests are of the same methods in amorphous In–Ga–Zn oxides, and not in this film. In six cells of different compositions, r²SCAN's search went on with more starts at every O and about 70% more hops, but within its limits on which minima it pairs. That moved the barrier by at most 0.04 eV (3%), and D at 300 °C by at most 0.4 of a decade. An anneal by a learned potential, of 32 ps at up to 900 K, then led to a deeper site in two, by 0.12 and 0.18 eV (9 and 15% of the barrier, and about a decade in D), or in all six, by up to 0.5, if changes that span the cell count. In 14 cells the lowest site and the two weightiest saddles were converged again in a cell eight times as large, in r²SCAN at the lower cutoff and with no new search. The heights of 27 saddles moved by 0.12 eV (root mean square; 9% of the mean barrier), and by up to 0.3, while 1 didn't converge. None of those cells was of lowered density. Some of a site's depth in a hybrid may be a gain of the film's that r²SCAN lacks. The remaining tests were of single hops in such films. At the full cutoff and with opposite finite differences, 12 hops' r²SCAN prefactors moved by 0.08 of a decade (root mean square; 20%), but the harmonic approximation itself wasn't tested. At the same structures, 31 r²SCAN barriers differed in VASP by 0.05 eV (root mean square; 6%). Against the RPA at the same structures, 36 barriers of defects with H were on average 12% lower in r²SCAN, and 7 to 8% in HSE06 and DD-PBE0, while HISS's scattered by 12%. For 24 of bare vacancies, the root mean square difference was 5% in HSE06 and DD-PBE0, 10% in r²SCAN and 14% in HISS.", "lab_check": "Nothing that this method gives for defects in this film has been checked against measurements. Against six measured amorphous oxides with Sn or Mg, HSE06's gaps were on average 31% too narrow, and HISS's and DD-PBE0's 12 and 15% off (root mean squares). What follows is of the same method in oxides of In, Ga and Zn alone. For H⁺ in crystalline In₂O₃, HSE06's diffusivity at 450 °C was 6 times the measured one, within our bar of 30 times, but its activation energy was 44% (0.21 eV) too high, which misses our bar of 25%. In amorphous InGaZnO₄, HSE06's diffusivity (a geometric mean of eight cells) was off from four measured ones by a factor of 12 (from the logarithms' root mean square), within the bar of 30, being about 12 times too low at 100 °C and 19 times too high at 400. Its activation energy was 54% (0.44 eV) over the slope through those four, which misses the bar of 25%, and the other methods' were 46 to 68% over. The search was widened after the first comparison, in which HSE06 had a factor of 14 and 61%. The four are from one study, by way of a later paper's figure, of films rich in H whose ratio we took to be 1:1:1, and don't lie on one line: deuterium's slope up to 200 °C is 0.89 eV, and H's from 300 °C is 1.29. In crystalline ZnO, where we set no bar as measured slopes disagree, HSE06's diffusivity at 300 °C was about 85 times two measured ones, which traps may lower. Models of films' anneals and transistors' drift that were built on like calculations have missed their tests against measurements.", "cell": {"name": "cell 3", "atoms": "In20 Sn20 Zn20 O90", "side_Å": 12.36, "film's_density_g/cm³": 6.49, "defects_per_cm³": "5e+20"}, "search": "408 relaxations and 366 tried hops (6 of them in the last stage) gave 284 minima and 298 saddles that were kept. Of those, 8 sites and 10 tops were converged at 540 eV and kept, which in r²SCAN at 300 °C have 94% of the defect's time and 84% of the resistance. The main ones are given.", "lowest_sites": [{"site": "O 60 (In2Zn)", "hydrogen": [{"nearest_O_Å": 1.002, "next_O_Å": 1.58, "between_those_O_Å": 2.55, "nearest_O's_metals": "Zn at 1.92 Å (4 O), In at 2.07 Å (6 O), In at 2.58 Å (6 O)", "Bader_charge_e": 0.63}], "film's_change": {"furthest_move": "Zn by 0.47 Å", "bonds_made": "1 Zn–O"}, "over_the_lowest_eV": {"r²SCAN": 0.0, "HSE06": 0.0, "DD-PBE0": 0.0, "HISS": 0.02, "HSE06, relaxed": 0.0}, "share_of_the_defect's_time_in_r²SCAN": {"100 °C": "2%", "400 °C": "1%"}}, {"site": "O 80 (In2Zn2)", "hydrogen": [{"nearest_O_Å": 0.975, "next_O_Å": 2.06, "between_those_O_Å": 2.98, "nearest_O's_metals": "Zn at 2.13 Å (5 O), In at 2.18 Å (5 O), In at 2.29 Å (6 O)", "Bader_charge_e": 0.6}], "film's_change": {"furthest_move": "Zn by 1.39 Å", "move_over_0.5_Å": "2 Zn and 2 O", "bonds_broken": "1 In–O, 2 Sn–O and 2 Zn–O", "bonds_made": "2 In–O and 3 Zn–O"}, "over_the_lowest_eV": {"r²SCAN": 0.03, "HSE06": 0.03, "DD-PBE0": 0.03, "HISS": 0.07, "HSE06, relaxed": 0.02}, "share_of_the_defect's_time_in_r²SCAN": {"100 °C": "11%", "400 °C": "10%"}}, {"site": "O 134 (InZn3)", "hydrogen": [{"nearest_O_Å": 0.991, "next_O_Å": 1.63, "between_those_O_Å": 2.58, "nearest_O's_metals": "Zn at 1.92 Å (4 O), In at 2.05 Å (5 O)", "Bader_charge_e": 0.62}], "film's_change": {"furthest_move": "Zn by 0.87 Å", "move_over_0.5_Å": "1 Zn and 1 O", "bonds_broken": "2 Zn–O", "bonds_made": "1 Zn–O"}, "over_the_lowest_eV": {"r²SCAN": 0.06, "HSE06": 0.03, "DD-PBE0": 0.03, "HISS": 0.0, "HSE06, relaxed": 0.02}, "share_of_the_defect's_time_in_r²SCAN": {"100 °C": "0%", "400 °C": "0%"}}, {"site": "O 104 (Sn2Zn)", "hydrogen": [{"nearest_O_Å": 1.036, "next_O_Å": 1.43, "between_those_O_Å": 2.45, "nearest_O's_metals": "Zn at 1.93 Å (4 O), Sn at 2.03 Å (6 O), In at 2.61 Å (7 O)", "Bader_charge_e": 0.65}], "film's_change": {"furthest_move": "Zn by 1.10 Å", "move_over_0.5_Å": "1 Zn, 3 O and 1 Sn", "bonds_broken": "1 In–O, 1 Sn–O and 3 Zn–O", "bonds_made": "1 In–O, 1 Sn–O and 1 Zn–O"}, "over_the_lowest_eV": {"r²SCAN": 0.08, "HSE06": 0.08, "DD-PBE0": 0.08, "HISS": 0.07, "HSE06, relaxed": 0.04}, "share_of_the_defect's_time_in_r²SCAN": {"100 °C": "63%", "400 °C": "61%"}}], "lowest_way_across_in_r²SCAN": {"steps": 16, "sites": "O 146 (InSnZn2), O 90 (InZn3), O 143 (InSnZn2), O 139 (SnZn2), O 134 (InZn3), O 140 (InSnZn), O 100 (In2Zn2), O 98 (InSnZn), O 146 (InSnZn2)"}, "limiting_steps": [{"step": "the film rearranges about the defect", "top": "a saddle", "sites": ["SnZn2"], "H_moves_Å": 1.05, "film's_change": {"furthest_move": "Zn by 1.13 Å", "move_over_0.5_Å": "2 Zn and 1 O", "bonds_broken": "4 Zn–O", "bonds_made": "2 Zn–O"}, "hydrogen": [{"nearest_O_Å": 0.983, "next_O_Å": 2.01, "between_those_O_Å": 2.97, "nearest_O's_metals": "Zn at 1.91 Å (3 O), Sn at 2.09 Å (6 O)", "Bader_charge_e": 0.61}], "atoms_within_3.5_Å_of_the_moving_H_xyz": "H 0.00 0.00 0.00; O -0.54 0.36 0.73; O 1.37 -0.87 -1.18; O -0.09 1.43 -1.61; Zn -1.04 -1.17 1.77; Sn -1.45 1.96 -0.26; O 2.43 1.37 0.25; Sn 2.01 0.99 -1.75; In 2.16 -1.90 0.42; O 0.39 -2.46 1.64; Zn -0.75 0.22 -2.98; O -2.77 -1.39 -0.69; In 1.36 2.44 1.75; O -0.09 3.32 0.46; O 2.67 -0.76 2.12", "imaginary_wavenumber_cm⁻¹": 43, "over_the_lowest_site_eV": {"r²SCAN": 0.93, "HSE06": 0.99, "DD-PBE0": 0.99, "HISS": 1.05, "HSE06, relaxed": 0.99}, "prefactor_from_r²SCAN's_lowest_site_THz": {"100 °C": 4.3, "200 °C": 5.0, "300 °C": 5.6, "400 °C": 6.1}, "share_of_the_network's_resistance_in_r²SCAN": {"100 °C": "64%", "400 °C": "24%"}}, {"step": "the proton moves to another O", "top": "a saddle", "sites": ["Sn2Zn", "SnZn2"], "H_moves_Å": 1.81, "film's_change": {"furthest_move": "O by 0.47 Å"}, "hydrogen": [{"nearest_O_Å": 1.206, "next_O_Å": 1.27, "between_those_O_Å": 2.35, "nearest_O's_metals": "Zn at 1.92 Å (4 O), Sn at 2.09 Å (6 O), Zn at 2.40 Å (5 O)", "Bader_charge_e": 0.6}], "atoms_within_3.5_Å_of_the_moving_H_xyz": "H 0.00 0.00 0.00; O -0.51 0.05 1.09; O 0.03 0.53 -1.15; Sn -1.43 1.52 -0.09; Zn -1.24 -1.72 1.22; O 1.67 -1.53 -1.12; O 2.53 0.80 0.40; Sn 2.23 0.35 -1.59; O 0.02 2.80 0.56; Zn -0.66 -0.35 -2.77; In 1.43 1.87 1.88; O -2.52 -1.96 -0.44; O -3.04 0.85 -1.06; In 2.13 -2.51 0.60; O 0.30 -2.91 1.69", "imaginary_wavenumber_cm⁻¹": 1143, "over_the_lowest_site_eV": {"r²SCAN": 1.19, "HSE06": 1.24, "DD-PBE0": 1.25, "HISS": 1.38, "HSE06, relaxed": 1.24}, "prefactor_from_r²SCAN's_lowest_site_THz": {"100 °C": 3400.0, "200 °C": 1300.0, "300 °C": 750.0, "400 °C": 540.0}, "share_of_the_network's_resistance_in_r²SCAN": {"100 °C": "19%", "400 °C": "25%"}}, {"step": "the proton moves to another O", "top": "a saddle", "sites": ["InSnZn", "InZn3"], "H_moves_Å": 2.62, "film's_change": {"furthest_move": "O by 0.77 Å", "move_over_0.5_Å": "1 O and 1 In", "bonds_broken": "1 In–O"}, "hydrogen": [{"nearest_O_Å": 1.21, "next_O_Å": 1.27, "between_those_O_Å": 2.43, "nearest_O's_metals": "Zn at 1.90 Å (4 O), In at 2.07 Å (5 O), Zn at 2.12 Å (4 O)", "Bader_charge_e": 0.59}], "atoms_within_3.5_Å_of_the_moving_H_xyz": "H 0.00 0.00 0.00; O 1.03 -0.63 -0.04; O -1.23 0.25 -0.15; Zn -0.42 -1.24 -1.45; O 0.71 1.91 -1.03; Zn 2.07 0.97 0.06; Sn -1.66 0.47 1.86; In 0.69 -2.22 1.23; O 0.00 -0.63 2.60; O -0.48 2.15 1.88; O 0.55 -0.40 -2.82; O -0.72 -2.93 -0.56; In -2.36 2.10 -1.00", "imaginary_wavenumber_cm⁻¹": 1019, "over_the_lowest_site_eV": {"r²SCAN": 1.22, "HSE06": 1.27, "DD-PBE0": 1.27, "HISS": 1.34, "HSE06, relaxed": 1.26}, "prefactor_from_r²SCAN's_lowest_site_THz": {"100 °C": 1600.0, "200 °C": 740.0, "300 °C": 470.0, "400 °C": 350.0}, "share_of_the_network's_resistance_in_r²SCAN": {"100 °C": "3%", "400 °C": "14%"}}, {"step": "the proton moves to another O", "top": "a saddle", "sites": ["InSnZn", "InSnZn2"], "H_moves_Å": 1.14, "film's_change": {"furthest_move": "Zn by 0.65 Å", "move_over_0.5_Å": "1 Zn", "bonds_broken": "1 Zn–O", "bonds_made": "1 Zn–O"}, "hydrogen": [{"nearest_O_Å": 1.218, "next_O_Å": 1.24, "between_those_O_Å": 2.45, "nearest_O's_metals": "Zn at 2.10 Å (5 O), Sn at 2.14 Å (5 O), In at 2.21 Å (5 O)", "Bader_charge_e": 0.61}], "atoms_within_3.5_Å_of_the_moving_H_xyz": "H 0.00 0.00 0.00; O -0.36 -0.59 1.00; O 0.41 0.68 -0.95; In 1.56 0.02 1.89; Zn -1.50 1.17 -1.54; Zn -2.43 -0.61 0.62; Sn 1.45 -0.75 -2.10; O 0.98 2.16 1.29; O -2.30 1.52 0.41; O -2.42 -0.47 -1.42; O 0.24 -2.35 -1.60; Sn -0.17 -2.69 1.35; O 2.82 -0.89 -0.62; O 1.74 -2.07 1.57; Sn -1.01 2.58 1.51; In 1.29 2.84 -0.78; O -1.91 -2.70 0.36; O -1.07 1.26 3.03", "imaginary_wavenumber_cm⁻¹": 889, "over_the_lowest_site_eV": {"r²SCAN": 1.04, "HSE06": 1.09, "DD-PBE0": 1.1, "HISS": 1.22, "HSE06, relaxed": 1.08}, "prefactor_from_r²SCAN's_lowest_site_THz": {"100 °C": 3700.0, "200 °C": 1700.0, "300 °C": 1000.0, "400 °C": 750.0}, "share_of_the_network's_resistance_in_r²SCAN": {"100 °C": "3%", "400 °C": "5%"}, "sets_the_barrier_in": ["r²SCAN", "HSE06", "DD-PBE0", "HISS", "HSE06, relaxed"]}], "long-range_barrier_eV": {"r²SCAN": 1.04, "HSE06": 1.09, "DD-PBE0": 1.1, "HISS": 1.22, "HSE06, relaxed": 1.08}, "its_range_across_methods": {"eV": 0.19, "percent_of_their_mean": 17}, "that_barrier_plus_the_lowest_site's_formation_energy_eV": {"r²SCAN": -0.3, "HSE06": -0.19, "DD-PBE0": 0.14, "HISS": 0.23, "HSE06, relaxed": -0.15}, "level_(+1/−1)_between_the_lowest_forms,_with_H⁻_alone_at_−1,_from_the_conduction_edge_eV": {"r²SCAN": 1.03, "HSE06": 0.9, "DD-PBE0": 0.57, "HISS": 0.48, "HSE06, relaxed": 0.86}, "that_level_with_the_lower_of_H⁻_and_a_hydroxyl_beside_two_trapped_electrons_eV": {"r²SCAN": 0.62, "HSE06": 0.41, "DD-PBE0": 0.08, "HISS": 0.01, "HSE06, relaxed": 0.37}, "methods_agree_on_that_one's_sign": true, "note_on_it": "In r²SCAN it rests on a shallow trap, whose electrons the band may take in a larger cell.", "diffusivity": {"100 °C": {"log10_of_D_in_cm²/s": {"r²SCAN": -15.9, "HSE06": -16.6, "DD-PBE0": -16.6, "HISS": -17.7, "HSE06, relaxed": -17.0}, "range_in_decades": 1.8, "log10_of_D_at_the_edge": "the same", "proton's_over_deuteron's_in_r²SCAN": 1.1}, "200 °C": {"log10_of_D_in_cm²/s": {"r²SCAN": -13.2, "HSE06": -13.8, "DD-PBE0": -13.8, "HISS": -14.7, "HSE06, relaxed": -14.1}, "range_in_decades": 1.4, "log10_of_D_at_the_edge": "the same", "proton's_over_deuteron's_in_r²SCAN": 1.2}, "300 °C": {"log10_of_D_in_cm²/s": {"r²SCAN": -11.5, "HISS": -12.6, "HSE06, relaxed": -12.1}, "range_in_decades": 1.2, "log10_of_D_at_the_edge": {"r²SCAN": -11.5, "HSE06, relaxed": -12.1}, "proton's_over_deuteron's_in_r²SCAN": 1.3}, "400 °C": {"log10_of_D_in_cm²/s": {"r²SCAN": -10.2, "HSE06": -10.6, "DD-PBE0": -10.6, "HISS": -11.2, "HSE06, relaxed": -10.7}, "range_in_decades": 1.0, "log10_of_D_at_the_edge": "the same", "proton's_over_deuteron's_in_r²SCAN": 1.4}}, "Arrhenius_fit_of_D": {"activation_energy_eV": {"r²SCAN": 0.94, "HSE06": 1.0, "DD-PBE0": 1.0, "HISS": 1.07, "HSE06, relaxed": 1.04}, "log10_of_D0_in_cm²/s": {"r²SCAN": -3.2, "HSE06": -3.1, "DD-PBE0": -3.2, "HISS": -3.2, "HSE06, relaxed": -3.0}}, "notes": ["The defect was undone at 38 minima of charge +1, and the film gained under 0.05 eV at each.", "At 1 of the converged sites and tops the run in relaxed HSE06 failed or moved away, so the HSE06 single point stands in, plus the others' mean change on relaxing."], "run_times": ["rough r²SCAN relaxations of a search, in our DFT code, 44 runs (150 atoms): 29 to 455 s each on 4 vCPUs (AMD EPYC, Intel Xeon).", "rough r²SCAN searches for saddles, from guesses or nudged elastic bands, with their descents, in our DFT code, 365 runs (151 atoms): 66 to 5,049 s each on 4 vCPUs (AMD EPYC, Intel Xeon).", "r²SCAN relaxation and single point, in our DFT code, 8 runs (151 atoms): 141 to 586 s each on 8 vCPUs (AMD EPYC, Intel Xeon).", "single points in HSE06, DD-PBE0, HISS, with the search for lower states, in our DFT code, 18 runs (151 atoms): 36 to 71 s each on one H100.", "HSE06 relaxation and single point, in our DFT code, 8 runs (151 atoms): 21 to 32 s each on one H100.", "the whole cell's rough r²SCAN force constants, by finite differences, in our DFT code, 18 runs (151 atoms): 102 to 149 s each on one H100.", "r²SCAN saddle search and single point, in our DFT code, 10 runs (151 atoms): 161 to 633 s each on 8 vCPUs (AMD EPYC, Intel Xeon).", "HSE06 saddle search and single point, in our DFT code, 9 runs (151 atoms): 25 to 37 s each on one H100.", "the molecule H₂ in each method, in our DFT code (2 atoms): 73 s on one H200."]}